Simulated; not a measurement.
{"series": "Knocking atoms off Mo(110), with half a layer of O in threefold hollows (2×1), along the normal", "what_changes": "the kicked atoms", "about": "These values are gathered from the members' own records, and the series may have further members that aren't given here. A pair of members is compared in the methods that have both. The methods disagree on it if two put it in opposite orders, each by more than any stated margin, and it's otherwise too close to tell if one is within that margin. Signs are counted likewise. A percentage is null where the mean size is within the margin. Agreement between methods doesn't show that they're right.", "quantities": [{"quantity": "the least kick that takes it off, in eV", "methods_and_checks": ["Molecular dynamics in r²SCAN in VASP, on few k-points, with each threshold found to within 3%. Where surfaces are compared, each has one site, chosen for its few bonds to the host, and beside a foreign atom if any is. It needn't be the easiest site. A group's atoms all get the same velocity, and the threshold for a recoil of just one of them could be quite different. A sample was searched again in other functionals. Three thresholds in r²SCAN were checked against electron-beam damage. A threshold's largest part is the energy to free an atom, which was checked by 24 elements' cohesive energies, without zero-point or spin–orbit terms. In r²SCAN those are a mean of 0.36 eV (6%) off, and the differences between elements 0.51 eV (25%), of which 94% have the right sign. The three thresholds meet the marks that were set beforehand, but those differences miss theirs, of 20%, so a comparison between elemental solids is rough."], "members": [{"member": "Mo from atom 48, with 11 bonds to Mo and O", "note": "It probably has to squeeze past another atom.", "r²SCAN": 9.0}, {"member": "Mo from atom 52, with 12 bonds to Mo and O", "note": "It probably has to squeeze past another atom.", "r²SCAN": 11.6}, {"member": "MoO from atom 48, with 12 bonds to Mo", "note": "Mo leaves. After a weaker kick it comes back while moving fast sideways, and might then bounce off. Its own record lists doubts.", "r²SCAN": 11.4}, {"member": "MoO from atom 52, with 13 bonds to Mo and O", "note": "Mo leaves. It probably has to squeeze past another atom.", "r²SCAN": 12.3}, {"member": "MoO₂ from atom 52, with 14 bonds to Mo", "note": "Mo leaves.", "r²SCAN": 12.3}]}, {"quantity": "the frozen removal energy, in eV", "methods_and_checks": ["In VASP, on few k-points. The energy to take the kicked atoms far away with every atom frozen, theirs and the slab's, as single points on the r²SCAN structure. The slab and the free atoms are each neutral, and each the lowest that a few starting spins led to. The other methods start from r²SCAN's electronic states, and only rVV10 has long-range dispersion. Nothing relaxes, so it's more than a desorption energy. It can't be measured."], "members": [{"member": "Mo from atom 48, with 11 bonds to Mo and O", "r²SCAN": 7.7, "r²SCAN+rVV10": 8.11, "PBEsol": 9.35, "RPBE": 7.25}, {"member": "Mo from atom 52, with 12 bonds to Mo and O", "r²SCAN": 9.1, "r²SCAN+rVV10": 9.51, "PBEsol": 10.65, "RPBE": 8.46}, {"member": "MoO from atom 48, with 12 bonds to Mo", "note": "Its own record lists doubts.", "r²SCAN": 9.95, "r²SCAN+rVV10": 10.45, "PBEsol": 11.27, "RPBE": 8.8}, {"member": "MoO from atom 52, with 13 bonds to Mo and O", "r²SCAN": 11.48, "r²SCAN+rVV10": 11.97, "PBEsol": 12.71, "RPBE": 10.1}, {"member": "MoO₂ from atom 52, with 14 bonds to Mo", "r²SCAN": 14.67, "r²SCAN+rVV10": 15.21, "PBEsol": 15.33, "RPBE": 12.44}], "agreement": {"margin": 0.1, "all methods": {"on_each_member's_sign": {"agree": 5, "disagree": 0}, "on_each_pair's_order": {"agree": 10, "disagree": 0}}, "r²SCAN+rVV10 against r²SCAN": {"on_each_member's_sign": {"agree": 5, "disagree": 0}, "on_each_pair's_order": {"agree": 10, "disagree": 0}, "mean_difference": 0.47, "mean_absolute_difference_as_percent_of_the_mean_size": 4.4, "mean_absolute_difference_in_changes_between_members_as_percent_of_their_mean_size": 2.1}, "PBEsol against r²SCAN": {"on_each_member's_sign": {"agree": 5, "disagree": 0}, "on_each_pair's_order": {"agree": 10, "disagree": 0}, "mean_difference": 1.28, "mean_absolute_difference_as_percent_of_the_mean_size": 12.1, "mean_absolute_difference_in_changes_between_members_as_percent_of_their_mean_size": 14.1}, "RPBE against r²SCAN": {"on_each_member's_sign": {"agree": 5, "disagree": 0}, "on_each_pair's_order": {"agree": 10, "disagree": 0}, "mean_difference": -1.17, "mean_absolute_difference_as_percent_of_the_mean_size": 11.1, "mean_absolute_difference_in_changes_between_members_as_percent_of_their_mean_size": 26.3}}}]}